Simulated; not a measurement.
{"formula": "Mg30MnTiO32", "space_group": "P4/mmm", "property": "refractive index and optical absorption", "method": {"name": "r²SCAN+U by independent particles, moved to HSE06's gap, without excitons, local fields, phonons or spin–orbit coupling", "program": "dft", "known_error": "We have no test on magnets, and in our tests on 54 other crystals with direct gaps over 1.2 eV, it missed the refractive index measured below the gap by 3% on average."}, "notes": ["In a magnet one shift for all transitions is crude, and those within an ion's own shell, which colour many such crystals, are missing. Its magnetic order, with its orbitals, has less symmetry than the given structure, and so adds to any difference between polarisations. Domains, or warmth, would average that part out.", "HSE06 can hold up moments and open a false gap in a compound that is really a metal, as many with one d electron or a mixed valence are.", "The onsets share the error of HSE06's gap. In our tests on 44 magnetic insulators of 3d metals, HSE06 missed the measured gap, mostly an edge of absorption, by 0.7 eV on average, and was usually too wide.", "The remaining notes are on the crystal's structure and ground state.", "In our tests on oxides, the gap in r²SCAN with a U missed measured ones by 0.5 eV on average, and was about as often too wide as too narrow.", "r²SCAN+U can choose the wrong magnetic order, or give one to a crystal that really has none."], "caution": "Some of these results are doubtful; see the notes after them.", "values": {"refractive_index_at_long_wavelengths": 1.74, "electronic_permittivity": 3.03, "refractive_index_at_589_nm": 1.76, "birefringence_at_long_wavelengths": 0.004, "birefringence_at_589_nm": 0.005, "abbe_number": null, "onset_of_direct_absorption_at_1_per_μm_eV": 2.9, "onset_above_band_gap_eV": 1.01, "onset_of_direct_absorption_at_10_per_μm_eV": 6.4, "direct_absorption_at_589_nm_per_μm": 0, "efficiency_of_an_ideal_solar_cell_0.5_μm_thick_by_direct_absorption_percent": 0.8}, "structure": {"cell": {"a": 8.447, "c": 8.448}, "sites": [["Mg", "1a", 0, 0, 0], ["Mg", "1c", 0.5, 0.5, 0], ["Mg", "2e", 0, 0.5, 0.5], ["Mg", "2f", 0, 0.5, 0], ["Mg", "4j", 0.2499, 0.2499, 0], ["Mg", "4k", 0.2496, 0.2496, 0.5], ["Mg", "8s", 0.251, 0, 0.2488], ["Mg", "8t", 0.249, 0.5, 0.2488], ["Mn", "1b", 0, 0, 0.5], ["Ti", "1d", 0.5, 0.5, 0.5], ["O", "2g", 0, 0, 0.2432], ["O", "2h", 0.5, 0.5, 0.2424], ["O", "4i", 0, 0.5, 0.2483], ["O", "4l", 0.2506, 0, 0], ["O", "4m", 0.2558, 0, 0.5], ["O", "4n", 0.2492, 0.5, 0], ["O", "4o", 0.2439, 0.5, 0.5], ["O", "8r", 0.2499, 0.2499, 0.2503]], "relaxed_in": "r²SCAN+U (U = 1.7 eV on Mn and 1.4 eV on Ti)", "starting_structure": "a calculated one from the Materials Project"}, "ground_state": {"method": "r²SCAN+U", "program": "dft", "energy_above_hull_meV_per_atom": 31, "magnetic_order": "ferrimagnetic", "kind_of_order_is_decided_in_this_method": false}, "notes_on_the_results": {"notes": ["Every transition is moved up by 0.33 eV, which makes the least direct gap 1.94 eV, as in HSE06. The band gap in HSE06 is 1.89 eV, and without phonons nothing is absorbed between the two. The calculated cell is nearly 32 copies of a smaller one, whose bands it folds together, so the least direct gap here may be an indirect gap of that smaller cell.", "The transition across r²SCAN+U's least direct gap, at Γ in this cell's folded zone, is forbidden or nearly so: its Kane energy 2|p|²/m is under 0.01 eV. No transition at that point up to 3.0 eV higher has a mean Kane energy of 1 eV.", "Direct absorption that is under 1 per μm, but can still matter in a thick piece, begins at the least direct gap of 1.94 eV.", "Some polarisation reaches 1 per μm at 2.89 eV, but from 2.96 to 5.39 eV none does, and only at 5.87 eV do they all. By axis, it is first reached at 2.89 eV across c and 5.53 eV along c. In between, the strongest absorption falls back to 0.03 per μm, at 3.13 eV.", "The mean index rises by 0.0153 from 656 to 486 nm, for an Abbe number of 49.7, which doesn't count, since the crystal absorbs at or near those wavelengths.", "Sunlight (AM1.5G) offers 17.2 mA/cm² above the band gap of 1.89 eV, of which a film 500 nm thick on a mirror, with no reflection at its front, absorbs 0.6 by direct transitions. With only the radiative loss of a perfect absorber with that gap, a film's efficiency would be 0.8%.", "A weaker band lies below the main absorption, and the onset at 1 per μm may be either's.", "The remaining notes are on the crystal's structure and ground state.", "The lowest calculated mixture of competing phases rests on the fitted energy of Mn, with which that metal's compounds are usually off by 0.1 eV for each of its atoms, and seldom by over 0.3. Alloys and other metal-rich compounds of Mn are left out in r²SCAN+U, and one of them might lower the mixture.", "The magnetic order is undecided, since the lowest states are too close to rank with confidence."]}, "run_times": {"this_property": ["HSE06 single point with band energies, 2 runs (64 atoms, 12 k-points, bands at 4 k-points, spin-polarised): 2.4 to 2.5 min each on 32 vCPUs (Intel Xeon).", "PBEsol+U single point, 2 runs (64 atoms, 4 k-points, spin-polarised): 19 to 21 s each on 4 vCPUs (AMD EPYC).", "PBEsol+U search for the lowest filling of the orbitals (64 atoms, 4 k-points, spin-polarised, light settings): 5.1 min on 16 vCPUs (Intel Xeon).", "r²SCAN+U single point with independent-particle optics (64 atoms, 96 k-points, 48-point k-mesh for the optics, 421 bands, k·p interpolation between the k-points, spin-polarised): 6.1 min on 16 vCPUs (AMD EPYC).", "r²SCAN+U single point with independent-particle optics (64 atoms, 96 k-points, 1 k-point for the optics, 92 empty bands, spin-polarised): 2.5 min on 16 vCPUs (AMD EPYC).", "Together these used 6.3 vCPU-hours."]}}